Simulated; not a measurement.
{"formula": "ZnGa2Bi2", "space_group": "P4/mbm", "property": "plasma frequency and Fermi velocity", "method": {"name": "r²SCAN", "program": "The DFT code and BoltzTraP2 26.3.1", "known_error": "In our tests on 28 metals, its plasma frequencies missed the measured ones by 13% in the median and were mostly too high, most of all in the magnets Fe and FeSn, at 1.7 and 2.6 times the measured."}, "notes": ["BoltzTraP2 interpolated the bands from 3696 irreducible k-points. The sums over the Fermi surface are at 300 K, without spin–orbit coupling. The plasma frequency is Drude's, unscreened. All electrons are taken to have one mean free path λ, which isn't calculated. Correlations that make electrons heavier are left out."], "caution": "The crystal's structure or ground state is in some doubt; see the notes after the results.", "values": {"plasma_frequency_eV": 7.21, "rms_fermi_velocity_1e5_m_per_s": 10.3, "resistivity_times_mean_free_path_1e-16_ohm_m2": 10.4, "lowest_plasma_frequency_eV": 7.11, "highest_plasma_frequency_eV": 7.26, "resistivity_times_mean_free_path_along_best_axis_1e-16_ohm_m2": 10.4, "resistivity_times_mean_free_path_along_worst_axis_1e-16_ohm_m2": 10.5}, "structure": {"cell": {"a": 6.58, "c": 5.682}, "sites": [["Zn", "2a", 0, 0, 0], ["Ga", "4g", 0.1368, 0.6368, 0], ["Bi", "4h", 0.2291, 0.7291, 0.5]], "relaxed_in": "r²SCAN", "starting_structure": "a calculated one from the Alexandria database"}, "ground_state": {"method": "r²SCAN", "program": "dft", "energy_above_hull_meV_per_atom": 177, "magnetic_order": "none"}, "notes_on_the_results": {"notes": ["The plasma frequency is 7.26 eV in the ab plane and 7.11 along c, with a root mean square of 7.21. On their own k-mesh, these sums have 0.46 states per eV and atom at the Fermi level.", "The resistivity times λ is 10.5 × 10⁻¹⁶ Ω m² in the ab plane and 10.4 along c, with a harmonic mean of 10.4.", "The remaining notes are on the crystal's structure and ground state.", "The crystal's relaxation moved far from the starting structure."]}, "run_times": {"this_property": ["r²SCAN single point with band energies (10 atoms, 180 k-points, bands at 42 k-points): 24 s on 4 vCPUs (Intel Xeon).", "r²SCAN single point with band energies, 11 runs (10 atoms, 180 k-points): from 11 s (bands at 90 k-points) to 2.0 min (bands at 1,848 k-points) on 16 vCPUs, summing to 6.7 min.", "BoltzTraP2, band interpolation and Boltzmann transport, 5 runs (10 atoms, 7 bands): from 10 s (90 irreducible k-points) to 27 s (1,384 irreducible k-points) on 4 vCPUs (AMD EPYC), summing to 86 s.", "BoltzTraP2, band interpolation and Boltzmann transport (10 atoms, 7 bands, 3,696 irreducible k-points): 80 s on 32 vCPUs (AMD EPYC).", "Together these used 2.6 vCPU-hours."]}}